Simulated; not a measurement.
{"formula": "Ag2CdSiSe4", "space_group": "I-42m", "property": "point defect", "of": {"defect": "F on Se's site"}, "method": {"name": "HSE06 supercell at one k-point, with the atoms held where r²SCAN+rVV10 left them after a search in PBEsol, and corrected for its size", "program": "VASP 6.6.1, with our DFT code for the band gap and the permittivities, and pydefect 0.10.1 for the correction", "known_error": "Twenty donors' levels were 0.13 eV from measured ones on average, but the eight deeper than 0.1 eV were 0.3 off and the worst 1.2."}, "notes": ["Charges from +1 to −3 were calculated, in a supercell of 48 atoms whose images lie 11.0 Å apart. There, at one mean-value k-point, away from Γ, VASP relaxed 21 defect structures with PBEsol, and then, with r²SCAN+rVV10, the best at each charge that the defect held. A relaxation stops, often at its first step in the second functional, once it is predicted to gain under 4 meV more in the first or 8 meV in the second, and that gain is counted. One that runs out of steps may have up to 50 meV left. The size correction (after Kumagai and Oba) uses a static permittivity of 9.1 to 10.7 by axis.", "Only the nearest neighbours are listed, so longer bonds may be left out.", "A shallow level's depth isn't the hybrid's own, since the model takes its mass and permittivity from the study in r²SCAN.", "The remaining notes are on the crystal's structure and ground state.", "Another structure of this formula, one from our own calculations in space group I-4, lies 12 meV per atom below the crystal.", "r²SCAN+rVV10 puts Cu's and Ag's filled d levels too high, so such a compound's gap is typically 0.6 to 1.1 eV too narrow, and can close."], "values": {"host_band_gap_eV": 1.4, "stable_charges": [1, 0], "transition_levels": [{"charges": "+1/0", "above_valence_band_eV": 1.38, "below_conduction_band_eV": 0.02, "kind": "shallow donor"}]}, "structure": {"cell": {"a": 5.805, "c": 12.01}, "sites": [["Ag", "4d", 0, 0.5, 0.25], ["Cd", "2a", 0, 0, 0], ["Si", "2b", 0, 0, 0.5], ["Se", "8i", 0.2217, 0.2217, 0.3846]], "relaxed_in": "r²SCAN+rVV10", "starting_structure": "a calculated one, made by putting other elements into a structure from the Materials Project or the Crystallography Open Database and relaxing it with the learned potential PET-OMat"}, "ground_state": {"method": "r²SCAN+rVV10", "program": "our DFT code", "energy_above_hull_meV_per_atom": 30, "magnetic_order": "none"}, "notes_on_the_results": {"notes": ["VASP then ran HSE06 on four of the defect's structures and on the perfect cell, with the atoms held. Those are the states that were stable in r²SCAN or might become so, and the hybrid hasn't tested any other charge. The valence-band top is the perfect cell's highest level, moved by r²SCAN's step from its k-point to the true top, and the gap of 1.4 eV is HSE06's by our DFT code.", "As the Fermi level rises through the gap, the defect's charge goes from +1 to 0. (+1/0) is shallow: no deeper state of its electron was found, and a hydrogen-like model with a calculated band mass of 0.14 free-electron masses binds it by roughly 0.018 eV. No negative state was found to be stable in the gap (though the crossing (+1/−1) lies only 0.31 eV inside the conduction band).", "Counting from the valence-band top, the study from r²SCAN+rVV10's energies, in the same gap, has (+1/0) shallow, about 0.018 eV from the conduction-band bottom by a hydrogen-like model.", "At a charge of +1, it has 1 Si at 1.61 Å, where Se had 1 Si at 2.29 Å, 2 Ag at 2.62 Å and 1 Cd at 2.67 Å (of which 2 Ag are now 3.72 to 3.81 Å away and 1 Cd is now 3.55 Å away), and lies 0.8 Å off the site."]}, "run_times": {"this_property": ["Our DFT code, r²SCAN single point, 2 runs (8 atoms): 8 s (200 k-points) and 9 s (75 k-points) on 4 vCPUs.", "Our DFT code, r²SCAN single point with band energies, 3 runs (8 atoms): from 7 s (5×5×5 k-mesh, bands at 4 k-points) to 16 s (147 k-points, bands at 71 k-points) on 4 vCPUs, summing to 34 s.", "Our DFT code, HSE06 single point with band energies (8 atoms, 75 k-points, bands at 2 k-points): 79 s on 16 vCPUs (Intel Xeon).", "Our DFT code, r²SCAN DFPT Γ-point phonons, permittivity and Born charges with their ground state (8 atoms, 147 k-points, 8×8×8 k-mesh for the density and further k-points of its own for the field's response): 8.8 min on 4 vCPUs (Intel Xeon Platinum 8259CL).", "pydefect, finite-size charge corrections, 25 runs: 2 to 5 s each on 4 vCPUs, summing to 69 s.", "Its runs, timed or not, include those on the perfect crystal, and the semilocal search for the defect's structures."]}}